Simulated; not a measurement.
{"formula": "FeCoAl2", "space_group": "P4/mmm", "property": "magnetic ground state among collinear orders", "method": {"name": "r²SCAN", "program": "dft", "known_error": "On metals of V to Ni other than oxides and halides in our tests, it told rightly whether a magnet has a net moment or is an antiferromagnet in 82 of 96, made strong magnets' net moments 14% too large on average, and gave moments to 13 of 22 that have no magnetic order. Its competing phases and elements may have used one too. Put on one zero, their energies agreed within 0.13 meV per atom in nine of ten, but about one magnetic run in fifty ended in another state."}, "notes": ["The moments are spins alone, and a site's is that within a sphere whose radius is about 0.4 of its atom's shortest bond.", "Moments that are too large can reverse the polarisation's sign, as they do in iron.", "r²SCAN puts the magnetic metals Cr, Fe and Co too low in energy beside many of their compounds, so one that has been made can seem unstable, most of all where that element is among its competing phases.", "In our tests r²SCAN made most magnetic metals' net moments too large, a few by over half. A weak moment can be several times too large, and even a large one may not be real."], "caution": "Some of these results are doubtful; see the notes after them.", "values": {"magnetic_order": "ferrimagnetic", "kind_of_order_is_decided_in_this_method": true, "net_moment_μB_per_formula_unit": 0.83, "magnetisation_T": 0.21, "site_moments_μB": {"Fe": 1.74, "Co": -0.87}, "spin_polarisation_at_fermi_level_percent": -56, "list_of_orders": [{"order": "the ground state's order (spins opposed in none of the Fe–Fe pairs at 2.85 Å, none of the Co–Co pairs at 2.85 Å, all of the Co–Fe pairs at 2.88 Å and none of the Fe–Fe pairs at 4.07 Å)", "energy_meV_per_magnetic_atom": 0}, {"order": "spins opposed in none of the Fe–Fe pairs at 2.85 Å, all of the Co–Co pairs at 2.85 Å, half of the Co–Fe pairs at 2.88 Å and all of the Fe–Fe pairs at 4.07 Å (0.4 μB on Co)", "energy_meV_per_magnetic_atom": 29}, {"order": "spins opposed in none of the Fe–Fe pairs at 2.85 Å and all at 4.07 Å (no moment on Co)", "energy_meV_per_magnetic_atom": 33}, {"order": "spins opposed in all of the Fe–Fe pairs at 2.85 Å and half at 4.07 Å (1.2 μB on Fe and no moment on Co)", "energy_meV_per_magnetic_atom": 46}]}, "structure": {"cell": {"a": 4.066, "c": 2.848}, "sites": [["Fe", "1a", 0, 0, 0], ["Co", "1c", 0.5, 0.5, 0], ["Al", "2e", 0, 0.5, 0.5]], "relaxed_in": "r²SCAN", "starting_structure": "a calculated one from the Open Quantum Materials Database"}, "ground_state": {"method": "r²SCAN", "program": "dft", "energy_above_hull_meV_per_atom": 44}, "notes_on_the_results": {"notes": ["By their coarse meshes of k-points, the list's energies can be several meV off.", "The polarisation is averaged over about 0.1 eV, and is negative since it favours the minority spin.", "Another structure of this formula, one built by analogy with a form of CoNiAl₂, in space group P4/mmm too but with its atoms arranged differently, lies 29 meV per atom below the crystal.", "Spins are parallel out to 2.85 Å, and opposed in all of the Co–Fe pairs at 2.88 Å and in all at 4.05 Å.", "This is the lowest state found from 16 collinear starts. The list's distances and energies, per Fe or Co atom, are from rougher runs with fewer k-points, on the structure relaxed from parallel spins. Some spins of a parallel start turned over by themselves, so there is no relaxed parallel state to compare with. The list leaves out further states, from +38 up."]}}